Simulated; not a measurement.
{"material": "amorphous Zr₀.₇Zn₀.₃O₁.₂₄N₀.₃₁ on 4H-SiC", "family": "amorphous insulators on GaN and silicon carbide", "design": {"channel": "4H-SiC", "host": "Zr", "guest": "Zn", "share": 0.3, "nitrogen": 0.2}, "what": "one periodic stack of amorphous Zr₀.₇Zn₀.₃O₁.₂₄N₀.₃₁ and 4H-SiC(0001), with two interfaces", "formula": "Zn12Zr28C120H24N14O59Si120", "method": "Quenched from the melt with the learned potential PET-MAD, and partly relaxed in r²SCAN with the channel's inner planes held. The barriers use this stack's line-up, HSE06 edges for the channel, and dielectric-dependent PBE0 edges for the vibrating glass. The channel is two mirrored halves, whose backs are capped with hydrogen and face each other across a gap.", "check_against_measurements": {"summary": "Barriers for holes were compared with 18 photoemission values from three groups, mostly of simple oxides on GaN. A change of insulator within one group's values was 0.63 eV off, against 1.03 eV for predicting no change, but among the metal oxides alone it was hardly better than predicting no change. Barriers for electrons failed the same check (1.6 eV off, no better than no change), and oxynitrides, the interface's own dipole and the other properties are unchecked.", "properties": {"barrier for holes": {"bar": "missed, with an error in a change of 0.63 eV, where 0.5 was allowed and predicting no change gives 1.03", "least_change_taken_as_resolved": "0.65 eV"}}, "failed": {"barrier for electrons": "an error in a change of 1.63 eV, against a bar of 0.50 and 1.60 for predicting no change"}}, "known_limit": "Against 12 measured cases on GaN and SiC, ten of this method's conduction edges were within about 0.8 eV, as often high as low. MgO's was about 3 eV too low, and that of an oxide of Al and Ti 1.5 eV too high. So a change in the barrier for electrons between insulators was no better than predicting none.", "caveats": ["By our own rule, a cell is partly crystallised if its cations' strongest Bragg peak is over half a perfect crystal's. Glassy ones have 0.15 to 0.4 of it, and some lie between.", "The hybrid's gaps of these glasses can miss those of real films by about 2 eV either way. Silica's is 9.9 eV against a measured 8.9 (Afanas'ev and Stesmans, 2000), and MgO's barriers on GaN are 2.3 eV for holes and 0.1 for electrons, against a measured 1.2 and 2.8 (Supardan and colleagues, 2019)."], "quench_ps": 13.8, "partly_crystallised": false, "strongest_bragg_peak_of_the_cations": 0.294, "barriers_ev": {"electrons": -0.185, "holes": 1.199}, "r2scan_gap_at_one_k_point_ev": 2.551, "largest_force_left_ev_angstrom": 0.098, "structure_from_learned_potential": {"lattice_angstrom": [[9.228, 5.328, 0.0], [-9.228, 5.328, 0.0], [0.0, 0.0, 43.918]], "sites_fractional": [["Si", 0.9976, 0.5024, 0.623], ["Si", 0.1682, 0.8365, 0.6244], ["Si", 0.0013, 0.0051, 0.6246], ["Si", 0.1663, 0.3415, 0.6248], ["Si", 0.3348, 0.6727, 0.6238], ["Si", 0.333, 0.1737, 0.6233], ["Si", 0.4992, 0.503, 0.6242], ["Si", 0.6668, 0.8376, 0.6273], ["Si", 0.5014, 0.0041, 0.6244], ["Si", 0.6675, 0.3384, 0.6225], ["Si", 0.833, 0.6709, 0.6238], ["Si", 0.8313, 0.167, 0.6239], ["C", 0.167, 0.6697, 0.6097], ["C", 0.3348, 0.0051, 0.6103], ["C", 0.1659, 0.1724, 0.6103], ["C", 0.3336, 0.505, 0.6098], ["C", 0.502, 0.8384, 0.6106], ["C", 0.5001, 0.3373, 0.6092], ["C", 0.6657, 0.671, 0.6107], ["C", 0.8331, 0.0008, 0.6105], ["C", 0.6662, 0.1695, 0.6098], ["C", 0.8329, 0.5045, 0.609], ["C", 0.0017, 0.8381, 0.6104], ["C", 0.9979, 0.3349, 0.6097], ["Si", 0.1668, 0.6672, 0.5667], ["Si", 0.3337, 0.0008, 0.5669], ["Si", 0.1662, 0.1676, 0.5669], ["Si", 0.3333, 0.5009, 0.5668], ["Si", 0.5008, 0.8342, 0.5671], ["Si", 0.4999, 0.3341, 0.5664], ["Si", 0.6663, 0.6678, 0.5673], ["Si", 0.8331, 0.9995, 0.5672], ["Si", 0.6664, 0.1667, 0.5666], ["Si", 0.8332, 0.5008, 0.5663], ["Si", 0.0003, 0.8343, 0.567], ["Si", 0.9997, 0.3332, 0.5668], ["C", 0.1667, 0.5, 0.5524], ["C", 0.3333, 0.8333, 0.5524], ["C", 0.1667, 1.0, 0.5524], ["C", 0.3333, 0.3333, 0.5524], ["C", 0.5, 0.6667, 0.5524], ["C", 0.5, 0.1667, 0.5524], ["C", 0.6667, 0.5, 0.5524], ["C", 0.8333, 0.8333, 0.5524], ["C", 0.6667, 1.0, 0.5524], ["C", 0.8333, 0.3333, 0.5524], ["C", 0.0, 0.6667, 0.5524], ["C", 0.0, 0.1667, 0.5524], ["Si", 0.1667, 0.5, 0.5093], ["Si", 0.3333, 0.8333, 0.5093], ["Si", 0.1667, 1.0, 0.5093], ["Si", 0.3333, 0.3333, 0.5093], ["Si", 0.5, 0.6667, 0.5093], ["Si", 0.5, 0.1667, 0.5093], ["Si", 0.6667, 0.5, 0.5093], ["Si", 0.8333, 0.8333, 0.5093], ["Si", 0.6667, 1.0, 0.5093], ["Si", 0.8333, 0.3333, 0.5093], ["Si", 0.0, 0.6667, 0.5093], ["Si", 0.0, 0.1667, 0.5093], ["C", 0.1667, 0.6667, 0.495], ["C", 0.3333, 0.0, 0.495], ["C", 0.1667, 0.1667, 0.495], ["C", 0.3333, 0.5, 0.495], ["C", 0.5, 0.8333, 0.495], ["C", 0.5, 0.3333, 0.495], ["C", 0.6667, 0.6667, 0.495], ["C", 0.8333, 0.0, 0.495], ["C", 0.6667, 0.1667, 0.495], ["C", 0.8333, 0.5, 0.495], ["C", 0.0, 0.8333, 0.495], ["C", 0.0, 0.3333, 0.495], ["Si", 0.1667, 0.6667, 0.452], ["Si", 0.3333, 0.0, 0.452], ["Si", 0.1667, 0.1667, 0.452], ["Si", 0.3333, 0.5, 0.452], ["Si", 0.5, 0.8333, 0.452], ["Si", 0.5, 0.3333, 0.452], ["Si", 0.6667, 0.6667, 0.452], ["Si", 0.8333, 0.0, 0.452], ["Si", 0.6667, 0.1667, 0.452], ["Si", 0.8333, 0.5, 0.452], ["Si", 0.0, 0.8333, 0.452], ["Si", 0.0, 0.3333, 0.452], ["C", 1.0, 0.5, 0.4378], ["C", 0.1667, 0.8333, 0.4378], ["C", 0.0, 0.0, 0.4378], ["C", 0.1667, 0.3333, 0.4378], ["C", 0.3333, 0.6667, 0.4378], ["C", 0.3333, 0.1667, 0.4378], ["C", 0.5, 0.5, 0.4378], ["C", 0.6667, 0.8333, 0.4378], ["C", 0.5, 1.0, 0.4378], ["C", 0.6667, 0.3333, 0.4378], ["C", 0.8333, 0.6667, 0.4378], ["C", 0.8333, 0.1667, 0.4378], ["Si", 1.0, 0.5, 0.3947], ["Si", 0.1667, 0.8333, 0.3947], ["Si", 0.0, 0.0, 0.3947], ["Si", 0.1667, 0.3333, 0.3947], ["Si", 0.3333, 0.6667, 0.3947], ["Si", 0.3333, 0.1667, 0.3947], ["Si", 0.5, 0.5, 0.3947], ["Si", 0.6667, 0.8333, 0.3947], ["Si", 0.5, 1.0, 0.3947], ["Si", 0.6667, 0.3333, 0.3947], ["Si", 0.8333, 0.6667, 0.3947], ["Si", 0.8333, 0.1667, 0.3947], ["C", 0.1667, 0.6667, 0.3803], ["C", 0.3333, 0.0, 0.3803], ["C", 0.1667, 0.1667, 0.3803], ["C", 0.3333, 0.5, 0.3803], ["C", 0.5, 0.8333, 0.3803], ["C", 0.5, 0.3333, 0.3803], ["C", 0.6667, 0.6667, 0.3803], ["C", 0.8333, 0.0, 0.3803], ["C", 0.6667, 0.1667, 0.3803], ["C", 0.8333, 0.5, 0.3803], ["C", 0.0, 0.8333, 0.3803], ["C", 0.0, 0.3333, 0.3803], ["H", 0.1667, 0.6667, 0.3559], ["H", 0.3333, 0.0, 0.3559], ["H", 0.1667, 0.1667, 0.3559], ["H", 0.3333, 0.5, 0.3559], ["H", 0.5, 0.8333, 0.3559], ["H", 0.5, 0.3333, 0.3559], ["H", 0.6667, 0.6667, 0.3559], ["H", 0.8333, 0.0, 0.3559], ["H", 0.6667, 0.1667, 0.3559], ["H", 0.8333, 0.5, 0.3559], ["H", 0.0, 0.8333, 0.3559], ["H", 0.0, 0.3333, 0.3559], ["Si", 0.0009, 0.4984, 0.9991], ["Si", 0.168, 0.8316, 0.9997], ["Si", 0.9992, 0.9958, 0.9992], ["Si", 0.1625, 0.3307, 0.9996], ["Si", 0.3358, 0.6673, 0.0004], ["Si", 0.3364, 0.1711, 0.9957], ["Si", 0.4962, 0.4953, 0.0013], ["Si", 0.6634, 0.8245, 0.0009], ["Si", 0.5034, 0.0065, 0.9986], ["Si", 0.6716, 0.3357, 0.0019], ["Si", 0.834, 0.6642, 0.9994], ["Si", 0.8324, 0.166, 0.0005], ["C", 0.1676, 0.6655, 0.0142], ["C", 0.3338, 0.0026, 0.0126], ["C", 0.1668, 0.1647, 0.0124], ["C", 0.331, 0.4978, 0.0144], ["C", 0.5016, 0.8358, 0.0135], ["C", 0.4996, 0.3313, 0.0141], ["C", 0.6658, 0.6607, 0.0146], ["C", 0.8322, 0.9959, 0.0137], ["C", 0.6677, 0.1671, 0.0151], ["C", 0.8377, 0.5024, 0.0146], ["C", 0.0, 0.8311, 0.0138], ["C", 0.9992, 0.3325, 0.0145], ["Si", 0.1667, 0.6664, 0.0571], ["Si", 0.3335, 0.0011, 0.0563], ["Si", 0.167, 0.166, 0.0564], ["Si", 0.3325, 0.4995, 0.0574], ["Si", 0.5002, 0.8343, 0.057], ["Si", 0.4991, 0.3322, 0.0572], ["Si", 0.6667, 0.6654, 0.0576], ["Si", 0.8334, 0.9994, 0.0571], ["Si", 0.6665, 0.1664, 0.0576], ["Si", 0.8346, 0.5009, 0.0574], ["Si", 0.0001, 0.833, 0.0571], ["Si", 1.0, 0.3335, 0.0573], ["C", 0.1667, 0.5, 0.0715], ["C", 0.3333, 0.8333, 0.0715], ["C", 0.1667, 1.0, 0.0715], ["C", 0.3333, 0.3333, 0.0715], ["C", 0.5, 0.6667, 0.0715], ["C", 0.5, 0.1667, 0.0715], ["C", 0.6667, 0.5, 0.0715], ["C", 0.8333, 0.8333, 0.0715], ["C", 0.6667, 1.0, 0.0715], ["C", 0.8333, 0.3333, 0.0715], ["C", 0.0, 0.6667, 0.0715], ["C", 0.0, 0.1667, 0.0715], ["Si", 0.1667, 0.5, 0.1147], ["Si", 0.3333, 0.8333, 0.1147], ["Si", 0.1667, 1.0, 0.1147], ["Si", 0.3333, 0.3333, 0.1147], ["Si", 0.5, 0.6667, 0.1147], ["Si", 0.5, 0.1667, 0.1147], ["Si", 0.6667, 0.5, 0.1147], ["Si", 0.8333, 0.8333, 0.1147], ["Si", 0.6667, 1.0, 0.1147], ["Si", 0.8333, 0.3333, 0.1147], ["Si", 0.0, 0.6667, 0.1147], ["Si", 0.0, 0.1667, 0.1147], ["C", 0.1667, 0.6667, 0.129], ["C", 0.3333, 0.0, 0.129], ["C", 0.1667, 0.1667, 0.129], ["C", 0.3333, 0.5, 0.129], ["C", 0.5, 0.8333, 0.129], ["C", 0.5, 0.3333, 0.129], ["C", 0.6667, 0.6667, 0.129], ["C", 0.8333, 0.0, 0.129], ["C", 0.6667, 0.1667, 0.129], ["C", 0.8333, 0.5, 0.129], ["C", 0.0, 0.8333, 0.129], ["C", 0.0, 0.3333, 0.129], ["Si", 0.1667, 0.6667, 0.172], ["Si", 0.3333, 0.0, 0.172], ["Si", 0.1667, 0.1667, 0.172], ["Si", 0.3333, 0.5, 0.172], ["Si", 0.5, 0.8333, 0.172], ["Si", 0.5, 0.3333, 0.172], ["Si", 0.6667, 0.6667, 0.172], ["Si", 0.8333, 0.0, 0.172], ["Si", 0.6667, 0.1667, 0.172], ["Si", 0.8333, 0.5, 0.172], ["Si", 0.0, 0.8333, 0.172], ["Si", 0.0, 0.3333, 0.172], ["C", 1.0, 0.5, 0.1862], ["C", 0.1667, 0.8333, 0.1862], ["C", 0.0, 0.0, 0.1862], ["C", 0.1667, 0.3333, 0.1862], ["C", 0.3333, 0.6667, 0.1862], ["C", 0.3333, 0.1667, 0.1862], ["C", 0.5, 0.5, 0.1862], ["C", 0.6667, 0.8333, 0.1862], ["C", 0.5, 1.0, 0.1862], ["C", 0.6667, 0.3333, 0.1862], ["C", 0.8333, 0.6667, 0.1862], ["C", 0.8333, 0.1667, 0.1862], ["Si", 1.0, 0.5, 0.2293], ["Si", 0.1667, 0.8333, 0.2293], ["Si", 0.0, 0.0, 0.2293], ["Si", 0.1667, 0.3333, 0.2293], ["Si", 0.3333, 0.6667, 0.2293], ["Si", 0.3333, 0.1667, 0.2293], ["Si", 0.5, 0.5, 0.2293], ["Si", 0.6667, 0.8333, 0.2293], ["Si", 0.5, 1.0, 0.2293], ["Si", 0.6667, 0.3333, 0.2293], ["Si", 0.8333, 0.6667, 0.2293], ["Si", 0.8333, 0.1667, 0.2293], ["C", 0.1667, 0.6667, 0.2437], ["C", 0.3333, 0.0, 0.2437], ["C", 0.1667, 0.1667, 0.2437], ["C", 0.3333, 0.5, 0.2437], ["C", 0.5, 0.8333, 0.2437], ["C", 0.5, 0.3333, 0.2437], ["C", 0.6667, 0.6667, 0.2437], ["C", 0.8333, 0.0, 0.2437], ["C", 0.6667, 0.1667, 0.2437], ["C", 0.8333, 0.5, 0.2437], ["C", 0.0, 0.8333, 0.2437], ["C", 0.0, 0.3333, 0.2437], ["H", 0.1667, 0.6667, 0.268], ["H", 0.3333, 0.0, 0.268], ["H", 0.1667, 0.1667, 0.268], ["H", 0.3333, 0.5, 0.268], ["H", 0.5, 0.8333, 0.268], ["H", 0.5, 0.3333, 0.268], ["H", 0.6667, 0.6667, 0.268], ["H", 0.8333, 0.0, 0.268], ["H", 0.6667, 0.1667, 0.268], ["H", 0.8333, 0.5, 0.268], ["H", 0.0, 0.8333, 0.268], ["H", 0.0, 0.3333, 0.268], ["O", 0.3372, 0.6839, 0.6616], ["Zr", 0.0493, 0.6542, 0.8589], ["N", 0.6676, 0.8431, 0.667], ["Zr", 0.3274, 0.359, 0.6945], ["O", 0.9532, 0.1132, 0.7789], ["Zr", 0.3302, 0.8345, 0.6953], ["O", 0.9468, 0.4539, 0.8782], ["O", 0.5072, 0.8892, 0.7231], ["N", 0.8307, 0.1627, 0.9619], ["O", 0.3879, 0.3161, 0.7794], ["O", 0.6301, 0.6509, 0.8472], ["O", 0.0076, 0.4447, 0.7624], ["Zr", 0.7567, 0.6008, 0.8103], ["O", 0.9936, 0.8426, 0.7174], ["O", 0.1819, 0.8441, 0.6615], ["O", 0.9164, 0.7453, 0.8457], ["Zr", 0.0899, 0.8635, 0.8075], ["Zr", 0.4201, 0.5207, 0.765], ["O", 0.648, 0.9219, 0.9086], ["O", 0.7928, 0.929, 0.7241], ["O", 0.3394, 0.6691, 0.9631], ["Zr", 0.0572, 0.278, 0.749], ["N", 0.8957, 0.2297, 0.7195], ["O", 0.8939, 0.7944, 0.7848], ["O", 0.6045, 0.6334, 0.7882], ["Zr", 0.5839, 0.0155, 0.8802], ["O", 0.1509, 0.0257, 0.7756], ["O", 0.1228, 0.0538, 0.8344], ["Zn", 0.7934, 0.8027, 0.8683], ["O", 0.9771, 0.6105, 0.8122], ["O", 0.6671, 0.4253, 0.841], ["N", 0.3988, 0.5422, 0.7201], ["O", 0.6668, 0.3402, 0.6601], ["Zr", 0.798, 0.3394, 0.7452], ["Zr", 0.5131, 0.7298, 0.8234], ["Zn", 0.8347, 0.5102, 0.6812], ["N", 0.3518, 0.19, 0.9552], ["O", 0.1571, 0.3273, 0.9622], ["O", 0.8344, 0.6702, 0.6611], ["Zr", 0.2996, 0.3553, 0.929], ["O", 0.8316, 0.6658, 0.9612], ["Zn", 0.1498, 0.5127, 0.683], ["Zr", 0.9304, 0.3166, 0.9287], ["O", 0.6621, 0.8012, 0.9636], ["N", 0.425, 0.0502, 0.8997], ["O", 0.9892, 0.5014, 0.66], ["O", 0.4884, 0.4947, 0.6614], ["Zr", 0.2354, 0.2689, 0.8155], ["O", 0.2098, 0.411, 0.7831], ["Zr", 0.009, 0.829, 0.9311], ["Zr", 0.6398, 0.6037, 0.9313], ["Zr", 0.948, 0.9418, 0.751], ["O", 0.8215, 0.1529, 0.6611], ["O", 0.9854, 0.9764, 0.9609], ["Zr", 0.0238, 0.1126, 0.8709], ["O", 0.4573, 0.543, 0.9052], ["O", 0.38, 0.6883, 0.7845], ["O", 0.9554, 0.1505, 0.9103], ["Zn", 0.0058, 0.195, 0.6845], ["O", 0.4073, 0.2191, 0.8374], ["N", 0.623, 0.4298, 0.9056], ["N", 0.1695, 0.354, 0.664], ["O", 0.6854, 0.3472, 0.9652], ["Zn", 0.5132, 0.6727, 0.6865], ["N", 0.1622, 0.8209, 0.96], ["O", 0.4688, 0.3075, 0.7188], ["N", 0.0417, 0.2563, 0.8373], ["O", 0.1647, 0.7727, 0.7737], ["O", 0.0058, 0.01, 0.6631], ["Zr", 0.7995, 0.9836, 0.9394], ["O", 0.0843, 0.7184, 0.9042], ["Zn", 0.1511, 0.9854, 0.6882], ["O", 0.2123, 0.8668, 0.8443], ["O", 0.5044, 0.0096, 0.6631], ["Zn", 0.12, 0.4214, 0.8651], ["Zn", 0.5036, 0.9227, 0.7674], ["O", 0.6378, 0.1777, 0.7186], ["Zr", 0.2798, 0.0584, 0.8703], ["N", 0.0055, 0.4944, 0.9594], ["Zn", 0.7456, 0.3834, 0.8782], ["Zr", 0.503, 0.1867, 0.6884], ["Zr", 0.1501, 0.5889, 0.7922], ["Zn", 0.0377, 0.6945, 0.7344], ["O", 0.7007, 0.4229, 0.7818], ["O", 0.4794, 0.838, 0.8544], ["O", 0.672, 0.1574, 0.8418], ["Zr", 0.1773, 0.6377, 0.9365], ["O", 0.0883, 0.973, 0.8953], ["O", 0.8179, 0.9849, 0.8527], ["N", 0.161, 0.1887, 0.7243], ["O", 0.7258, 0.2224, 0.9069], ["O", 0.1746, 0.6546, 0.7135], ["Zr", 0.8182, 0.1107, 0.815], ["Zn", 0.8335, 0.8272, 0.684], ["Zr", 0.5583, 0.2374, 0.9316], ["O", 0.3365, 0.1868, 0.661], ["O", 0.751, 0.2132, 0.7858], ["Zr", 0.3308, 0.1369, 0.7493], ["O", 0.8077, 0.7883, 0.9116], ["N", 0.2765, 0.2592, 0.8857], ["Zr", 0.7059, 0.0317, 0.7003], ["N", 0.3231, 0.0126, 0.7121], ["O", 0.6415, 0.9191, 0.7991], ["O", 0.1863, 0.5927, 0.8386], ["O", 0.3696, 0.467, 0.8333], ["O", 0.4854, 0.4891, 0.9633], ["Zn", 0.3222, 0.9884, 0.9419], ["O", 0.1583, 0.4558, 0.9102], ["Zr", 0.591, 0.2431, 0.8086], ["O", 0.8508, 0.5239, 0.7239], ["O", 0.5085, 0.031, 0.9616], ["O", 0.4542, 0.0808, 0.7785], ["Zr", 0.4843, 0.4281, 0.8669]]}, "structure_after_r2scan": {"lattice_angstrom": [[9.228, 5.328, 0.0], [-9.228, 5.328, 0.0], [0.0, 0.0, 43.918]], "sites_fractional": [["Si", 0.9967, 0.4999, 0.6231], ["Si", 0.1673, 0.8336, 0.6245], ["Si", 0.0008, 0.0022, 0.6246], ["Si", 0.1656, 0.3385, 0.6248], ["Si", 0.3339, 0.6701, 0.6236], ["Si", 0.3324, 0.1708, 0.6232], ["Si", 0.4986, 0.5003, 0.6241], ["Si", 0.6658, 0.8348, 0.6271], ["Si", 0.5005, 0.0013, 0.6243], ["Si", 0.6666, 0.3356, 0.6226], ["Si", 0.832, 0.6681, 0.6239], ["Si", 0.831, 0.1646, 0.624], ["C", 0.166, 0.6672, 0.6097], ["C", 0.3339, 0.0026, 0.6104], ["C", 0.1656, 0.1698, 0.6103], ["C", 0.3332, 0.5028, 0.6098], ["C", 0.5011, 0.8361, 0.6104], ["C", 0.4996, 0.3349, 0.6092], ["C", 0.6652, 0.6685, 0.6106], ["C", 0.8329, 0.999, 0.6105], ["C", 0.6659, 0.1673, 0.6099], ["C", 0.832, 0.502, 0.6092], ["C", 0.0008, 0.8354, 0.6105], ["C", 0.9974, 0.3329, 0.6098], ["Si", 0.1666, 0.6667, 0.5667], ["Si", 0.3336, 0.0003, 0.5669], ["Si", 0.1661, 0.1672, 0.5669], ["Si", 0.3331, 0.5004, 0.5669], ["Si", 0.5007, 0.8338, 0.5671], ["Si", 0.4999, 0.3337, 0.5665], ["Si", 0.6662, 0.6673, 0.5673], ["Si", 0.833, 0.9991, 0.5672], ["Si", 0.6664, 0.1664, 0.5667], ["Si", 0.833, 0.5004, 0.5664], ["Si", 0.0001, 0.8338, 0.5671], ["Si", 0.9996, 0.3328, 0.5668], ["C", 0.1667, 0.5, 0.5524], ["C", 0.3333, 0.8333, 0.5524], ["C", 0.1667, 1.0, 0.5524], ["C", 0.3333, 0.3333, 0.5524], ["C", 0.5, 0.6667, 0.5524], ["C", 0.5, 0.1667, 0.5524], ["C", 0.6667, 0.5, 0.5524], ["C", 0.8333, 0.8333, 0.5524], ["C", 0.6667, 1.0, 0.5524], ["C", 0.8333, 0.3333, 0.5524], ["C", 0.0, 0.6667, 0.5524], ["C", 0.0, 0.1667, 0.5524], ["Si", 0.1667, 0.5, 0.5093], ["Si", 0.3333, 0.8333, 0.5093], ["Si", 0.1667, 1.0, 0.5093], ["Si", 0.3333, 0.3333, 0.5093], ["Si", 0.5, 0.6667, 0.5093], ["Si", 0.5, 0.1667, 0.5093], ["Si", 0.6667, 0.5, 0.5093], ["Si", 0.8333, 0.8333, 0.5093], ["Si", 0.6667, 1.0, 0.5093], ["Si", 0.8333, 0.3333, 0.5093], ["Si", 0.0, 0.6667, 0.5093], ["Si", 0.0, 0.1667, 0.5093], ["C", 0.1667, 0.6667, 0.495], ["C", 0.3333, 0.0, 0.495], ["C", 0.1667, 0.1667, 0.495], ["C", 0.3333, 0.5, 0.495], ["C", 0.5, 0.8333, 0.495], ["C", 0.5, 0.3333, 0.495], ["C", 0.6667, 0.6667, 0.495], ["C", 0.8333, 0.0, 0.495], ["C", 0.6667, 0.1667, 0.495], ["C", 0.8333, 0.5, 0.495], ["C", 0.0, 0.8333, 0.495], ["C", 0.0, 0.3333, 0.495], ["Si", 0.1667, 0.6667, 0.452], ["Si", 0.3333, 0.0, 0.452], ["Si", 0.1667, 0.1667, 0.452], ["Si", 0.3333, 0.5, 0.452], ["Si", 0.5, 0.8333, 0.452], ["Si", 0.5, 0.3333, 0.452], ["Si", 0.6667, 0.6667, 0.452], ["Si", 0.8333, 0.0, 0.452], ["Si", 0.6667, 0.1667, 0.452], ["Si", 0.8333, 0.5, 0.452], ["Si", 0.0, 0.8333, 0.452], ["Si", 0.0, 0.3333, 0.452], ["C", 1.0, 0.5, 0.4378], ["C", 0.1667, 0.8333, 0.4378], ["C", 0.0, 0.0, 0.4378], ["C", 0.1667, 0.3333, 0.4378], ["C", 0.3333, 0.6667, 0.4378], ["C", 0.3333, 0.1667, 0.4378], ["C", 0.5, 0.5, 0.4378], ["C", 0.6667, 0.8333, 0.4378], ["C", 0.5, 1.0, 0.4378], ["C", 0.6667, 0.3333, 0.4378], ["C", 0.8333, 0.6667, 0.4378], ["C", 0.8333, 0.1667, 0.4378], ["Si", 1.0, 0.5, 0.3947], ["Si", 0.1667, 0.8333, 0.3947], ["Si", 0.0, 0.0, 0.3947], ["Si", 0.1667, 0.3333, 0.3947], ["Si", 0.3333, 0.6667, 0.3947], ["Si", 0.3333, 0.1667, 0.3947], ["Si", 0.5, 0.5, 0.3947], ["Si", 0.6667, 0.8333, 0.3947], ["Si", 0.5, 1.0, 0.3947], ["Si", 0.6667, 0.3333, 0.3947], ["Si", 0.8333, 0.6667, 0.3947], ["Si", 0.8333, 0.1667, 0.3947], ["C", 0.1667, 0.6667, 0.3803], ["C", 0.3333, 0.0, 0.3803], ["C", 0.1667, 0.1667, 0.3803], ["C", 0.3333, 0.5, 0.3803], ["C", 0.5, 0.8333, 0.3803], ["C", 0.5, 0.3333, 0.3803], ["C", 0.6667, 0.6667, 0.3803], ["C", 0.8333, 0.0, 0.3803], ["C", 0.6667, 0.1667, 0.3803], ["C", 0.8333, 0.5, 0.3803], ["C", 0.0, 0.8333, 0.3803], ["C", 0.0, 0.3333, 0.3803], ["H", 0.1667, 0.6667, 0.3559], ["H", 0.3333, 0.0, 0.3559], ["H", 0.1667, 0.1667, 0.3559], ["H", 0.3333, 0.5, 0.3559], ["H", 0.5, 0.8333, 0.3559], ["H", 0.5, 0.3333, 0.3559], ["H", 0.6667, 0.6667, 0.3559], ["H", 0.8333, 0.0, 0.3559], ["H", 0.6667, 0.1667, 0.3559], ["H", 0.8333, 0.5, 0.3559], ["H", 0.0, 0.8333, 0.3559], ["H", 0.0, 0.3333, 0.3559], ["Si", 0.001, 0.4971, 0.9989], ["Si", 0.1674, 0.8298, 0.9997], ["Si", 0.9994, 0.9949, 0.9992], ["Si", 0.1632, 0.33, 0.9998], ["Si", 0.3359, 0.6668, 0.0005], ["Si", 0.3367, 0.1701, 0.9959], ["Si", 0.4962, 0.495, 0.0014], ["Si", 0.6633, 0.8244, 0.001], ["Si", 0.5028, 0.0052, 0.9989], ["Si", 0.6712, 0.335, 0.002], ["Si", 0.8332, 0.6628, 0.9997], ["Si", 0.8325, 0.1655, 0.0002], ["C", 0.1674, 0.6643, 0.0142], ["C", 0.3332, 0.001, 0.0127], ["C", 0.1669, 0.1639, 0.0124], ["C", 0.3313, 0.4974, 0.0144], ["C", 0.5016, 0.8353, 0.0136], ["C", 0.5, 0.3311, 0.0142], ["C", 0.6655, 0.6605, 0.0147], ["C", 0.8326, 0.9957, 0.0136], ["C", 0.6678, 0.1665, 0.0151], ["C", 0.8374, 0.5012, 0.0146], ["C", 0.9998, 0.8303, 0.0138], ["C", 0.9994, 0.3315, 0.0144], ["Si", 0.1664, 0.666, 0.0571], ["Si", 0.3332, 0.0007, 0.0564], ["Si", 0.167, 0.1657, 0.0564], ["Si", 0.3325, 0.4994, 0.0574], ["Si", 0.5002, 0.8342, 0.057], ["Si", 0.4992, 0.3321, 0.0572], ["Si", 0.6666, 0.6652, 0.0576], ["Si", 0.8333, 0.9993, 0.057], ["Si", 0.6667, 0.1663, 0.0575], ["Si", 0.8347, 0.5007, 0.0574], ["Si", 0.9999, 0.8327, 0.057], ["Si", 0.9998, 0.3333, 0.0572], ["C", 0.1667, 0.5, 0.0715], ["C", 0.3333, 0.8333, 0.0715], ["C", 0.1667, 1.0, 0.0715], ["C", 0.3333, 0.3333, 0.0715], ["C", 0.5, 0.6667, 0.0715], ["C", 0.5, 0.1667, 0.0715], ["C", 0.6667, 0.5, 0.0715], ["C", 0.8333, 0.8333, 0.0715], ["C", 0.6667, 1.0, 0.0715], ["C", 0.8333, 0.3333, 0.0715], ["C", 0.0, 0.6667, 0.0715], ["C", 0.0, 0.1667, 0.0715], ["Si", 0.1667, 0.5, 0.1147], ["Si", 0.3333, 0.8333, 0.1147], ["Si", 0.1667, 1.0, 0.1147], ["Si", 0.3333, 0.3333, 0.1147], ["Si", 0.5, 0.6667, 0.1147], ["Si", 0.5, 0.1667, 0.1147], ["Si", 0.6667, 0.5, 0.1147], ["Si", 0.8333, 0.8333, 0.1147], ["Si", 0.6667, 1.0, 0.1147], ["Si", 0.8333, 0.3333, 0.1147], ["Si", 0.0, 0.6667, 0.1147], ["Si", 0.0, 0.1667, 0.1147], ["C", 0.1667, 0.6667, 0.129], ["C", 0.3333, 0.0, 0.129], ["C", 0.1667, 0.1667, 0.129], ["C", 0.3333, 0.5, 0.129], ["C", 0.5, 0.8333, 0.129], ["C", 0.5, 0.3333, 0.129], ["C", 0.6667, 0.6667, 0.129], ["C", 0.8333, 0.0, 0.129], ["C", 0.6667, 0.1667, 0.129], ["C", 0.8333, 0.5, 0.129], ["C", 0.0, 0.8333, 0.129], ["C", 0.0, 0.3333, 0.129], ["Si", 0.1667, 0.6667, 0.172], ["Si", 0.3333, 0.0, 0.172], ["Si", 0.1667, 0.1667, 0.172], ["Si", 0.3333, 0.5, 0.172], ["Si", 0.5, 0.8333, 0.172], ["Si", 0.5, 0.3333, 0.172], ["Si", 0.6667, 0.6667, 0.172], ["Si", 0.8333, 0.0, 0.172], ["Si", 0.6667, 0.1667, 0.172], ["Si", 0.8333, 0.5, 0.172], ["Si", 0.0, 0.8333, 0.172], ["Si", 0.0, 0.3333, 0.172], ["C", 1.0, 0.5, 0.1862], ["C", 0.1667, 0.8333, 0.1862], ["C", 0.0, 0.0, 0.1862], ["C", 0.1667, 0.3333, 0.1862], ["C", 0.3333, 0.6667, 0.1862], ["C", 0.3333, 0.1667, 0.1862], ["C", 0.5, 0.5, 0.1862], ["C", 0.6667, 0.8333, 0.1862], ["C", 0.5, 1.0, 0.1862], ["C", 0.6667, 0.3333, 0.1862], ["C", 0.8333, 0.6667, 0.1862], ["C", 0.8333, 0.1667, 0.1862], ["Si", 1.0, 0.5, 0.2293], ["Si", 0.1667, 0.8333, 0.2293], ["Si", 0.0, 0.0, 0.2293], ["Si", 0.1667, 0.3333, 0.2293], ["Si", 0.3333, 0.6667, 0.2293], ["Si", 0.3333, 0.1667, 0.2293], ["Si", 0.5, 0.5, 0.2293], ["Si", 0.6667, 0.8333, 0.2293], ["Si", 0.5, 1.0, 0.2293], ["Si", 0.6667, 0.3333, 0.2293], ["Si", 0.8333, 0.6667, 0.2293], ["Si", 0.8333, 0.1667, 0.2293], ["C", 0.1667, 0.6667, 0.2437], ["C", 0.3333, 0.0, 0.2437], ["C", 0.1667, 0.1667, 0.2437], ["C", 0.3333, 0.5, 0.2437], ["C", 0.5, 0.8333, 0.2437], ["C", 0.5, 0.3333, 0.2437], ["C", 0.6667, 0.6667, 0.2437], ["C", 0.8333, 0.0, 0.2437], ["C", 0.6667, 0.1667, 0.2437], ["C", 0.8333, 0.5, 0.2437], ["C", 0.0, 0.8333, 0.2437], ["C", 0.0, 0.3333, 0.2437], ["H", 0.1667, 0.6667, 0.268], ["H", 0.3333, 0.0, 0.268], ["H", 0.1667, 0.1667, 0.268], ["H", 0.3333, 0.5, 0.268], ["H", 0.5, 0.8333, 0.268], ["H", 0.5, 0.3333, 0.268], ["H", 0.6667, 0.6667, 0.268], ["H", 0.8333, 0.0, 0.268], ["H", 0.6667, 0.1667, 0.268], ["H", 0.8333, 0.5, 0.268], ["H", 0.0, 0.8333, 0.268], ["H", 0.0, 0.3333, 0.268], ["O", 0.3359, 0.6792, 0.6614], ["Zr", 0.0462, 0.6464, 0.8591], ["N", 0.6657, 0.8388, 0.6669], ["Zr", 0.3264, 0.3525, 0.6939], ["O", 0.9497, 0.1027, 0.7788], ["Zr", 0.3289, 0.8272, 0.6952], ["O", 0.9447, 0.4482, 0.8801], ["O", 0.506, 0.8822, 0.723], ["N", 0.8309, 0.162, 0.9614], ["O", 0.3823, 0.3071, 0.7794], ["O", 0.6284, 0.6425, 0.8474], ["O", 0.0037, 0.4363, 0.7624], ["Zr", 0.7541, 0.5913, 0.8105], ["O", 0.9915, 0.835, 0.7176], ["O", 0.1799, 0.8381, 0.6616], ["O", 0.9135, 0.7355, 0.846], ["Zr", 0.0874, 0.8555, 0.8075], ["Zr", 0.4175, 0.513, 0.7647], ["O", 0.6502, 0.918, 0.9085], ["O", 0.791, 0.9226, 0.7238], ["O", 0.3404, 0.6701, 0.9632], ["Zr", 0.0544, 0.269, 0.7493], ["N", 0.8928, 0.2227, 0.7196], ["O", 0.8893, 0.7837, 0.7851], ["O", 0.5992, 0.6208, 0.7887], ["Zr", 0.5798, 0.0057, 0.8803], ["O", 0.1461, 0.013, 0.7747], ["O", 0.1213, 0.047, 0.8341], ["Zn", 0.7912, 0.7942, 0.8683], ["O", 0.9747, 0.6016, 0.8124], ["O", 0.6651, 0.4164, 0.8412], ["N", 0.3987, 0.5359, 0.7199], ["O", 0.6646, 0.3353, 0.6604], ["Zr", 0.7947, 0.3316, 0.7454], ["Zr", 0.5064, 0.7162, 0.8239], ["Zn", 0.8327, 0.5057, 0.6811], ["N", 0.352, 0.1876, 0.9552], ["O", 0.1593, 0.3256, 0.9623], ["O", 0.8324, 0.6661, 0.6612], ["Zr", 0.299, 0.3464, 0.9295], ["O", 0.8302, 0.6624, 0.9615], ["Zn", 0.1486, 0.5077, 0.6824], ["Zr", 0.9317, 0.3168, 0.928], ["O", 0.6632, 0.8031, 0.9638], ["N", 0.421, 0.0408, 0.9001], ["O", 0.9878, 0.4976, 0.6601], ["O", 0.4877, 0.4907, 0.6614], ["Zr", 0.2343, 0.2623, 0.816], ["O", 0.2064, 0.4028, 0.7831], ["Zr", 0.0063, 0.8218, 0.9314], ["Zr", 0.639, 0.5975, 0.9315], ["Zr", 0.9418, 0.9299, 0.7513], ["O", 0.8209, 0.1488, 0.6612], ["O", 0.9855, 0.9735, 0.9609], ["Zr", 0.0217, 0.1061, 0.8709], ["O", 0.4557, 0.5334, 0.9052], ["O", 0.3763, 0.68, 0.7846], ["O", 0.9576, 0.1493, 0.9104], ["Zn", 0.0052, 0.19, 0.6847], ["O", 0.4058, 0.2112, 0.838], ["N", 0.6198, 0.4211, 0.906], ["N", 0.1685, 0.3488, 0.6641], ["O", 0.6845, 0.3467, 0.9652], ["Zn", 0.5137, 0.667, 0.6865], ["N", 0.1611, 0.8172, 0.9601], ["O", 0.4653, 0.2988, 0.7186], ["N", 0.0409, 0.2508, 0.8378], ["O", 0.1613, 0.7632, 0.7738], ["O", 0.0051, 0.0054, 0.663], ["Zr", 0.8016, 0.9825, 0.9395], ["O", 0.0866, 0.717, 0.9041], ["Zn", 0.1489, 0.9781, 0.6883], ["O", 0.2091, 0.8591, 0.8443], ["O", 0.5031, 0.0046, 0.6631], ["Zn", 0.1229, 0.4174, 0.8653], ["Zn", 0.4986, 0.9098, 0.7676], ["O", 0.6354, 0.1706, 0.7186], ["Zr", 0.2758, 0.0486, 0.8704], ["N", 0.0079, 0.4926, 0.9592], ["Zn", 0.7426, 0.3751, 0.8786], ["Zr", 0.5021, 0.1806, 0.6883], ["Zr", 0.1459, 0.5796, 0.7922], ["Zn", 0.035, 0.6859, 0.7342], ["O", 0.698, 0.4134, 0.7822], ["O", 0.4759, 0.8259, 0.8551], ["O", 0.6679, 0.1451, 0.8417], ["Zr", 0.1804, 0.636, 0.9361], ["O", 0.0857, 0.9678, 0.8957], ["O", 0.818, 0.9767, 0.8528], ["N", 0.1603, 0.1845, 0.724], ["O", 0.7231, 0.2137, 0.9066], ["O", 0.1738, 0.6481, 0.7136], ["Zr", 0.8143, 0.0998, 0.815], ["Zn", 0.8324, 0.8244, 0.6838], ["Zr", 0.5597, 0.2291, 0.9323], ["O", 0.3359, 0.1817, 0.6611], ["O", 0.7489, 0.2044, 0.7859], ["Zr", 0.328, 0.1283, 0.7493], ["O", 0.8058, 0.7807, 0.9116], ["N", 0.273, 0.2526, 0.8853], ["Zr", 0.7041, 0.0258, 0.6999], ["N", 0.3211, 0.0046, 0.7122], ["O", 0.6372, 0.9086, 0.7998], ["O", 0.1836, 0.5863, 0.8388], ["O", 0.367, 0.4611, 0.8339], ["O", 0.4851, 0.4876, 0.9635], ["Zn", 0.3182, 0.985, 0.9418], ["O", 0.1591, 0.4546, 0.9104], ["Zr", 0.5887, 0.2335, 0.809], ["O", 0.8462, 0.5155, 0.7239], ["O", 0.5068, 0.0306, 0.9619], ["O", 0.4516, 0.0729, 0.7787], ["Zr", 0.4829, 0.4206, 0.8675]]}, "definitions": "The barrier for holes is the channel's valence edge less the insulator's, and that for electrons is the insulator's conduction edge less the channel's. By our own rule, the glass's valence edge passes over one filled level for every 20 anions, which in oxides usually puts it 0.2 to 0.7 eV under the highest, and with nitrogen can put it further. Its conduction edge passes over up to as many empty levels that are spread over fewer than ten atoms.", "run_times": ["r²SCAN and HSE06 on the channel's crystal (8 atoms): 8 s on 16 vCPUs (Intel Xeon).", "melt, quench and vibrations of the glass with PET-MAD, 6 runs (109 atoms): 2,217 to 3,262 s each on 4 vCPUs (AMD EPYC).", "r²SCAN relaxation of the glass in the DFT code, 6 runs (109 atoms): 235 to 1,387 s each on 16 vCPUs (AMD EPYC, Intel Xeon).", "levels of the glass in the DFT code, once with HSE06 and twice with dielectric-dependent PBE0, 6 runs (109 atoms): 264 to 502 s each on 16 vCPUs (AMD EPYC, Intel Xeon).", "melt and quench of the insulator on the channel with PET-MAD, 10 runs (281 atoms): 1,092 to 2,116 s each on 16 vCPUs (AMD EPYC, Intel Xeon).", "r²SCAN relaxation of the stack in the DFT code, 10 runs (377 atoms): 192 to 466 s each on 16 vCPUs (AMD EPYC, Intel Xeon)."]}